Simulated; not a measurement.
{"formula": "C15H8Br2N2", "space_group": "P-1", "property": "effective masses", "method": {"name": "r²SCAN+rVV10 without spin–orbit coupling or phonons, as the bare bands' conductivity masses, averaged over each edge's carriers at 300 K", "program": "The DFT code and BoltzTraP2 26.3.1"}, "notes": ["A carrier's mass is the harmonic mean over directions.", "The distance to the next band is the least at one k-point, among the states within 0.1 eV of the edge.", "A density-of-states mass gives the effective density of states at 300 K, and can lie under the conductivity mass where a band isn't parabolic.", "Values are capped at 50 mₑ. A heavier mass is only rough, and the interpolation's noise can make it far too light.", "Coordinates of k are in the reciprocal axes of the conventional cell.", "The remaining notes are on the crystal's structure and ground state.", "In a crystal of molecules, the gap in r²SCAN+rVV10 was typically 35 to 45% narrower than by G₀W₀ in our tests."], "structure": {"cell": {"a": 7.033, "b": 7.46, "c": 14.427, "alpha": 102.45, "beta": 97.32, "gamma": 115.15}, "sites": [["C", "2i", 0.0094, 0.2683, 0.4868], ["C", "2i", 0.0425, 0.4816, 0.7819], ["C", "2i", 0.0492, 0.2643, 0.3937], ["C", "2i", 0.0949, 0.7204, 0.6804], ["C", "2i", 0.1332, 0.6914, 0.7771], ["C", "2i", 0.1495, 0.2545, 0.5583], ["C", "2i", 0.193, 0.8593, 0.8692], ["C", "2i", 0.2045, 0.8224, 0.9601], ["C", "2i", 0.2345, 0.0569, 0.8646], ["C", "2i", 0.2296, 0.2453, 0.3726], ["C", "2i", 0.2594, 0.9805, 0.0458], ["C", "2i", 0.2872, 0.2154, 0.9493], ["C", "2i", 0.3009, 0.1757, 0.0388], ["C", "2i", 0.3274, 0.2351, 0.5353], ["C", "2i", 0.3694, 0.2303, 0.4436], ["H", "2i", 0.1312, 0.7181, 0.497], ["H", "2i", 0.1195, 0.2561, 0.6302], ["H", "2i", 0.1702, 0.6687, 0.9647], ["H", "2i", 0.2236, 0.0889, 0.7948], ["H", "2i", 0.2681, 0.9509, 0.1161], ["H", "2i", 0.2603, 0.2418, 0.3008], ["H", "2i", 0.3146, 0.3671, 0.945], ["H", "2i", 0.5083, 0.2153, 0.4267], ["N", "2i", 0.0314, 0.6887, 0.2166], ["N", "2i", 0.28, 0.7329, 0.7034], ["Br", "2i", 0.3791, 0.3982, 0.1537], ["Br", "2i", 0.4812, 0.7876, 0.3686]], "relaxed_in": "r²SCAN+rVV10", "starting_structure": "a measured one from the Crystallography Open Database"}, "values": {"electron_mass_mₑ": 8.3, "electron_masses_by_direction_mₑ": {"at 13° from the normal to the bc plane": 3.7, "at 2° from b": 14, "at 2° from the normal to the ab plane": "over 50"}, "electron_density_of_states_mass_mₑ": 7.8, "effective_density_of_conduction_states_at_300_K_per_cm3": 5.5e+20, "conduction_bottom_at": "zone-boundary point k = (0, 0, 0.5)", "distance_to_the_next_conduction_band_eV": 0.11, "hole_mass_mₑ": 6.2, "hole_masses_by_direction_mₑ": {"at 9° from a": 3.0, "at 13° from the normal to the ab plane": 7.7, "at 27° from b": "over 50"}, "hole_density_of_states_mass_mₑ": 5.4, "effective_density_of_valence_states_at_300_K_per_cm3": 3.2e+20, "valence_top_at": "zone-boundary point k = (0.5, 0, 0)", "distance_to_the_next_valence_band_eV": 0.3}, "ground_state": {"method": "r²SCAN+rVV10", "program": "dft", "energy_above_hull_meV_per_atom": 427, "magnetic_order": "none"}, "notes_on_the_results": {"notes": ["Electrons, whose edge lies at the zone-boundary point k = (0, 0, 0.5): 3.68 mₑ at 13° from the normal to the bc plane, 14.4 at 2° from b and 51 at 2° from the normal to the ab plane, with a harmonic mean of 8.31. Their density-of-states mass, with all bands and valleys, is 7.84 mₑ. At the edge's own wavevector, the next band lies 0.31 eV higher. Among the states within 0.1 eV of the edge, that vertical distance falls to about 0.11 eV.", "Holes, whose edge lies at the zone-boundary point k = (0.5, 0, 0): 2.99 mₑ at 9° from a, 7.73 at 13° from the normal to the ab plane and 53 at 27° from b, with a harmonic mean of 6.22. Their density-of-states mass, with all bands and valleys, is 5.41 mₑ. At the edge's own wavevector, the next band lies 0.55 eV lower. Among the states within 0.1 eV of the edge, that vertical distance falls to about 0.30 eV.", "The remaining notes are on the crystal's structure and ground state.", "Its volume ends 8% smaller than in the measured structure from which it began. The calculation leaves out thermal and zero-point expansion."], "on_the_method": {"known_error": "We have no test on crystals of molecules or on bands as narrow as its electrons' and holes', whose masses depend strongly on the functional, and whose real carriers often hop as small polarons."}}, "run_times": {"this_property": ["r²SCAN+rVV10 single point with band energies, 5 runs (54 atoms, 18 k-points): from 9 s (bands at 1 k-point) to 2.2 min (bands at 320 k-points) on 16 vCPUs, summing to 4.6 min.", "BoltzTraP2, band interpolation and Boltzmann transport (54 atoms, 4 bands, 297 irreducible k-points): 4 s on 4 vCPUs (AMD EPYC).", "Together these used 74 vCPU-minutes."]}}